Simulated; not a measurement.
{"formula": "Gd2Ni12As7", "space_group": "P-6", "property": "relaxed structure and formation energy", "method": {"name": "r²SCAN", "program": "dft", "known_error": "On compounds other than oxides and halides in our tests, it missed measured formation enthalpies by 0.06 eV per atom and volumes by 1.6% on average. Its competing phases and elements may have used any of our builds. Put on one zero, their energies agreed within 0.13 meV per atom in nine of ten, but about one magnetic run in fifty ended in another state."}, "notes": ["A learned potential took the relaxation's first steps, and DFT finished it. No distortion of lower symmetry was looked for, except any that an order of spins or orbitals brings, so the crystal may be unstable against one.", "The hull is built from a list of measured and predicted phases of these elements, in the same method. Most of those were relaxed by a learned potential and then loosely by DFT, which in a few left the potential's cell as it was.", "In our tests the cohesive energies of 22 transition metals missed by 0.4 eV per atom on average, and a compound carries its elements' errors in proportion.", "The states at the Fermi level are averaged over about 0.1 eV.", "A label such as Gd1 counts that element's sites, in the structure's order.", "Our list of phases has no other structure of this formula, so none was compared.", "r²SCAN can choose the wrong magnetic order in a metal."], "caution": "Some of these results are doubtful; see the notes after them.", "values": {"formation_energy_eV_per_atom": -0.545, "energy_above_hull_meV_per_atom": 0, "cohesive_energy_eV_per_atom": 4.54, "band_gap_eV": 0.0, "states_at_fermi_level_per_eV_per_atom": 0.51, "unenhanced_sommerfeld_coefficient_mJ_per_K2_per_mol_of_atoms": 1.2, "density_g_per_cm3": 8.94, "volume_Å3_per_atom": 13.65, "magnetic_order": "ferrimagnetic", "kind_of_order_is_decided_in_this_method": false, "net_moment_μB_per_formula_unit": 0.11, "dimensions_of_bonding": 3, "is_polar": false, "nearest_neighbours_Å": {"Ni–As": 2.24, "Gd–As": 2.97}, "neighbours": {"Gd1": "6 As at 2.99 Å and 12 Ni (6 at 3.12, 3 at 3.13 and 3 at 3.27 Å) [GdAs₆ trigonal prism; 3 more As at 3.87 Å]", "Gd2": "6 As at 2.97 Å and 9 Ni (6 at 3.05 and 3 at 3.22 Å) [GdAs₆ trigonal prism; 3 more As at 3.80 Å]", "Ni1 and Ni3": "4 As at 2.33 to 2.42 Å, 5 Ni at 2.53 to 3.00 Å and 3 Gd at 3.05 to 3.27 Å [NiAs₄ tetrahedron, angles 107 to 115°]", "Ni2": "4 As (1 at 2.24, 1 at 2.31 and 2 at 2.38 Å), 7 Ni at 2.53 to 2.79 Å and 1 Gd at 3.13 Å [NiAs₄ tetrahedron, angles 95 to 114°]", "Ni4": "5 As (1 at 2.40, 2 at 2.55 and 2 at 2.64 Å) and 9 Ni at 2.65 to 3.00 Å", "As1": "9 Ni (3 at 2.24 and 6 at 2.55 Å)", "As2": "7 Ni at 2.31 to 2.64 Å and 2 Gd at 2.97 Å", "As3": "7 Ni at 2.35 to 2.42 Å and 2 Gd at 2.99 Å"}, "shortest_distances_of_other_pairs_Å": {"Gd–Gd": 3.83}, "lowest_mixture_of_other_formulas": [{"formula": "Gd6Ni20As13", "space_group": "P-6", "share_of_atoms": 0.619, "formation_energy_eV_per_atom": -0.715, "structure_is_by_analogy": true}, {"formula": "Ni12As5", "space_group": "I4/m", "share_of_atoms": 0.263, "formation_energy_eV_per_atom": -0.224, "structure_is_by_analogy": true}, {"formula": "Ni11As8", "space_group": "P4_12_12", "share_of_atoms": 0.118, "formation_energy_eV_per_atom": -0.309, "structure_is_from": "the Materials Project"}], "energy_above_that_mixture_meV_per_atom": -7}, "structure": {"cell": {"a": 9.299, "c": 3.827}, "sites": [["Gd", "1a", 0, 0, 0], ["Gd", "1d", "1/3", "2/3", 0.5], ["Ni", "3j", 0.1027, 0.3912, 0], ["Ni", "3j", 0.3882, 0.2049, 0], ["Ni", "3k", 0.0426, 0.7585, 0.5], ["Ni", "3k", 0.554, 0.1251, 0.5], ["As", "1e", "2/3", "1/3", 0], ["As", "3j", 0.0702, 0.6235, 0], ["As", "3k", 0.2626, 0.0352, 0.5]], "relaxed_in": "r²SCAN", "before_relaxation": {"source": "a calculated one from the Open Quantum Materials Database", "space_group": "P-6", "cell": {"a": 9.355, "c": 3.842}, "sites": [["Gd", "1a", 0, 0, 0], ["Gd", "1d", "1/3", "2/3", 0.5], ["Ni", "3j", 0.1044, 0.3908, 0], ["Ni", "3j", 0.3874, 0.2036, 0], ["Ni", "3k", 0.0426, 0.7579, 0.5], ["Ni", "3k", 0.5533, 0.1243, 0.5], ["As", "1e", "2/3", "1/3", 0], ["As", "3j", 0.069, 0.6208, 0], ["As", "3k", 0.2609, 0.0348, 0.5]]}}, "notes_on_the_results": {"notes": ["Through its 6 As, each Gd shares faces with 2 Gd, edges with 12 Ni, and corners with 18 Ni. Through their 4 As, Ni1 and Ni3 each share edges with 3 Gd and 5 Ni, and corners with 2 Gd and 14 Ni (Ni–As–Ni 106 to 149°). Through its 4 As, Ni2 shares edges with 1 Gd and 7 Ni, and corners with 4 Gd and 12 Ni (Ni–As–Ni 107 to 149°). Through its 5 As, Ni4 shares edges with 1 Gd and 11 Ni, and corners with 4 Gd and 12 Ni (Ni–As–Ni 106 to 141°).", "The formation energy is relative to ferromagnetic hcp Gd, ferromagnetic fcc Ni and black As (not its usual form).", "The relaxed crystal is itself among the listed phases, one built by analogy with a form of Tb₂Ni₁₂As₇.", "The magnetic order is undecided, since the lowest states are too close to rank with confidence. Its opposed Gd moments are equal, as in an antiferromagnet, and it counts as ferrimagnetic only because no symmetry relates their sites."]}, "run_times": {"relaxation_and_ground_state": ["The learned potential PET-OMat, first guess at the structure, which DFT may not use (21 atoms): 9 s on 4 vCPUs (AMD EPYC).", "r²SCAN single point (21 atoms, 54 k-points, spin-polarised): 51 s on 4 vCPUs (AMD EPYC).", "r²SCAN single point, 11 runs (spin-polarised): from 17 s (21 atoms, 250 k-points, light settings) to 4.6 min (42 atoms, 234 k-points) on 16 vCPUs (AMD EPYC), summing to 17 min.", "r²SCAN single point (84 atoms, 144 k-points, spin-polarised, light settings): 5.8 min on 32 vCPUs (AMD EPYC).", "r²SCAN relaxation (21 atoms, 160 k-points, spin-polarised, 5 steps): 30 s on 16 vCPUs (AMD EPYC).", "r²SCAN single point with band energies (21 atoms, 468 k-points, bands at 113 k-points, spin-polarised): 93 s on 16 vCPUs (AMD EPYC).", "Together these used 8.2 vCPU-hours."]}}